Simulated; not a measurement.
{"material": "amorphous Si₀.₆Ge₀.₄O₂ on GaN", "family": "amorphous insulators on GaN and silicon carbide", "design": {"channel": "GaN", "host": "Si", "guest": "Ge", "share": 0.4, "nitrogen": 0}, "what": "one cell of amorphous Si₀.₆Ge₀.₄O₂", "formula": "Ge15O76Si23", "method": "Quenched from the melt with the learned potential PET-MAD, which also gave the vibrations, and relaxed with its cell in r²SCAN (our DFT code). The gap with vibrations is from one snapshot, so its difference from the gap at rest is noisy. A gap is at Γ. It passes over one filled level for every 20 anions, and up to as many empty ones that are spread over fewer than ten atoms. The optical permittivity is from r²SCAN in VASP.", "check_against_measurements": {"summary": "Barriers for holes were compared with 18 photoemission values from three groups, mostly of simple oxides on GaN. A change of insulator within one group's values was 0.63 eV off, against 1.03 eV for predicting no change, but among the metal oxides alone it was hardly better than predicting no change. Barriers for electrons failed the same check (1.6 eV off, no better than no change), and oxynitrides, the interface's own dipole and the other properties are unchecked.", "properties": {"barrier for holes": {"bar": "missed, with an error in a change of 0.63 eV, where 0.5 was allowed and predicting no change gives 1.03", "least_change_taken_as_resolved": "0.65 eV"}}, "failed": {"barrier for electrons": "an error in a change of 1.63 eV, against a bar of 0.50 and 1.60 for predicting no change"}}, "known_limit": "Against 12 measured cases on GaN and SiC, ten of this method's conduction edges were within about 0.8 eV, as often high as low. MgO's was about 3 eV too low, and that of an oxide of Al and Ti 1.5 eV too high. So a change in the barrier for electrons between insulators was no better than predicting none.", "caveats": ["By our own rule, a cell is partly crystallised if its cations' strongest Bragg peak is over half a perfect crystal's. Glassy ones have 0.15 to 0.4 of it, and some lie between.", "The hybrid's gaps of these glasses can miss those of real films by about 2 eV either way. Silica's is 9.9 eV against a measured 8.9 (Afanas'ev and Stesmans, 2000), and MgO's barriers on GaN are 2.3 eV for holes and 0.1 for electrons, against a measured 1.2 and 2.8 (Supardan and colleagues, 2019)."], "quench_ps": 13.8, "partly_crystallised": false, "density_g_cm3": 2.869, "optical_permittivity_zz": 2.293, "gap_ev": {"r2scan": 4.74, "hse06": 5.982, "dielectric_dependent_pbe0": 8.793, "dielectric_dependent_pbe0_with_vibrations": 8.559}, "cations": {"Ge": {"anions_around": 4.067, "median_bond_angstrom": 1.745}, "Si": {"anions_around": 4.0, "median_bond_angstrom": 1.622}}, "largest_force_left_ev_angstrom": 0.035, "structure_from_learned_potential": {"lattice_angstrom": [[12.017, 0.0, 0.0], [0.0, 12.017, 0.0], [0.0, 0.0, 12.017]], "sites_fractional": [["O", 0.6558, 0.2038, 0.2373], ["O", 0.5003, 0.5731, 0.3094], ["O", 0.536, 0.4513, 0.9325], ["Si", 0.369, 0.5651, 0.3513], ["O", 0.358, 0.2444, 0.1032], ["Si", 0.2557, 0.912, 0.0857], ["Si", 0.7958, 0.3294, 0.7101], ["O", 0.8117, 0.3616, 0.254], ["O", 0.5041, 0.8496, 0.2463], ["O", 0.5374, 0.8501, 0.7253], ["O", 0.7747, 0.2535, 0.8244], ["O", 0.9658, 0.485, 0.9384], ["O", 0.2995, 0.0356, 0.0549], ["O", 0.6099, 0.0135, 0.3427], ["O", 0.3023, 0.4568, 0.3105], ["Si", 0.8455, 0.492, 0.2492], ["Ge", 0.2367, 0.5223, 0.5594], ["Si", 0.5313, 0.5871, 0.939], ["O", 0.986, 0.1332, 0.2367], ["Si", 0.8579, 0.155, 0.773], ["O", 0.9357, 0.5027, 0.15], ["Ge", 0.0143, 0.8611, 0.6858], ["Ge", 0.1022, 0.2205, 0.7763], ["Si", 0.8877, 0.8084, 0.4586], ["O", 0.271, 0.9044, 0.2202], ["O", 0.4123, 0.9666, 0.4127], ["O", 0.4005, 0.6162, 0.9494], ["O", 0.7765, 0.7323, 0.4521], ["Si", 0.6247, 0.7508, 0.7502], ["O", 0.3273, 0.8137, 0.0294], ["O", 0.6944, 0.3268, 0.4298], ["O", 0.342, 0.6935, 0.3074], ["Ge", 0.3135, 0.7255, 0.9164], ["O", 0.1186, 0.2116, 0.6331], ["O", 0.3545, 0.8921, 0.6059], ["O", 0.4426, 0.0672, 0.2165], ["Si", 0.1454, 0.6496, 0.7531], ["O", 0.8993, 0.5243, 0.3691], ["Ge", 0.9666, 0.0369, 0.3506], ["O", 0.1279, 0.242, 0.0659], ["O", 0.2092, 0.4475, 0.1187], ["Ge", 0.488, 0.7247, 0.3181], ["O", 0.0357, 0.573, 0.7554], ["O", 0.2449, 0.5852, 0.689], ["O", 0.6627, 0.5386, 0.4885], ["Si", 0.1807, 0.446, 0.2503], ["Si", 0.176, 0.863, 0.3077], ["Ge", 0.1087, 0.2056, 0.2091], ["Ge", 0.2485, 0.3265, 0.0469], ["O", 0.8016, 0.1412, 0.3502], ["O", 0.579, 0.6528, 0.8315], ["O", 0.0804, 0.988, 0.6674], ["Si", 0.7023, 0.0793, 0.2732], ["O", 0.349, 0.5763, 0.4848], ["Si", 0.7433, 0.2686, 0.3206], ["Si", 0.9905, 0.4592, 0.8091], ["O", 0.8146, 0.6252, 0.014], ["O", 0.7312, 0.8045, 0.8097], ["O", 0.1256, 0.8937, 0.0501], ["O", 0.391, 0.201, 0.6457], ["O", 0.6603, 0.6952, 0.6345], ["O", 0.7535, 0.9995, 0.18], ["O", 0.2361, 0.0524, 0.5064], ["O", 0.8026, 0.0328, 0.7729], ["Si", 0.6648, 0.674, 0.5026], ["Ge", 0.0435, 0.7948, 0.1187], ["O", 0.2978, 0.3842, 0.9244], ["O", 0.9925, 0.7299, 0.4203], ["O", 0.598, 0.6222, 0.0508], ["O", 0.8611, 0.222, 0.6515], ["O", 0.8749, 0.923, 0.3841], ["Si", 0.4871, 0.9734, 0.303], ["O", 0.8021, 0.9336, 0.9847], ["Ge", 0.026, 0.5901, 0.3985], ["O", 0.0988, 0.5398, 0.514], ["Si", 0.7173, 0.6515, 0.1039], ["O", 0.9089, 0.8439, 0.5878], ["O", 0.2273, 0.1696, 0.8328], ["Si", 0.4096, 0.8913, 0.7276], ["O", 0.1165, 0.7604, 0.682], ["O", 0.9831, 0.1506, 0.8259], ["O", 0.9194, 0.8584, 0.1555], ["O", 0.5065, 0.3792, 0.521], ["O", 0.0866, 0.9598, 0.3233], ["Si", 0.3349, 0.121, 0.1557], ["O", 0.1154, 0.7619, 0.2407], ["O", 0.2699, 0.3809, 0.5666], ["Ge", 0.1076, 0.0862, 0.5631], ["O", 0.8784, 0.4309, 0.7401], ["Si", 0.6384, 0.4095, 0.5204], ["O", 0.4315, 0.4207, 0.7345], ["O", 0.1123, 0.5551, 0.2875], ["O", 0.9984, 0.1088, 0.4723], ["O", 0.2321, 0.1347, 0.2438], ["O", 0.9562, 0.8581, 0.8193], ["Si", 0.9375, 0.5719, 0.0346], ["Ge", 0.4334, 0.3697, 0.8705], ["Si", 0.3073, 0.939, 0.4906], ["Ge", 0.8226, 0.908, 0.8452], ["O", 0.4564, 0.2252, 0.868], ["Ge", 0.4018, 0.3434, 0.615], ["O", 0.2311, 0.8446, 0.4298], ["O", 0.3425, 0.8004, 0.7977], ["O", 0.1839, 0.6726, 0.881], ["O", 0.6924, 0.378, 0.6411], ["O", 0.5612, 0.7395, 0.4439], ["O", 0.7173, 0.7841, 0.1316], ["O", 0.0246, 0.6741, 0.0428], ["Ge", 0.3644, 0.1508, 0.7814], ["O", 0.7436, 0.5765, 0.2149], ["O", 0.0829, 0.3613, 0.8048], ["Si", 0.7968, 0.8919, 0.1117], ["O", 0.1155, 0.3322, 0.2842], ["O", 0.4019, 0.0125, 0.7857]]}, "structure_after_r2scan": {"lattice_angstrom": [[12.056, 0.175, -0.085], [0.175, 11.639, 0.226], [-0.085, 0.226, 12.179]], "sites_fractional": [["O", 0.6491, 0.2124, 0.2437], ["O", 0.4981, 0.5625, 0.328], ["O", 0.5353, 0.4407, 0.9368], ["Si", 0.3642, 0.5564, 0.3582], ["O", 0.3547, 0.2554, 0.1022], ["Si", 0.2504, 0.9176, 0.0794], ["Si", 0.796, 0.3351, 0.7198], ["O", 0.8086, 0.3642, 0.2581], ["O", 0.5016, 0.8438, 0.2512], ["O", 0.5421, 0.8482, 0.7201], ["O", 0.7782, 0.2475, 0.8282], ["O", 0.9731, 0.4859, 0.9466], ["O", 0.2968, 0.044, 0.0496], ["O", 0.6146, 0.0064, 0.3346], ["O", 0.3038, 0.447, 0.3112], ["Si", 0.8487, 0.4952, 0.2517], ["Ge", 0.2307, 0.5077, 0.5661], ["Si", 0.5341, 0.5808, 0.9411], ["O", 0.9822, 0.14, 0.2254], ["Si", 0.8632, 0.1514, 0.7729], ["O", 0.9402, 0.5027, 0.1561], ["Ge", 0.0142, 0.8613, 0.6788], ["Ge", 0.0997, 0.2169, 0.7716], ["Si", 0.8865, 0.8099, 0.459], ["O", 0.2689, 0.9033, 0.2122], ["O", 0.415, 0.9769, 0.4092], ["O", 0.4052, 0.6161, 0.9574], ["O", 0.7741, 0.7368, 0.4536], ["Si", 0.6299, 0.7443, 0.7509], ["O", 0.3185, 0.8214, 0.0142], ["O", 0.6988, 0.3193, 0.4378], ["O", 0.3394, 0.6899, 0.3097], ["Ge", 0.3131, 0.7237, 0.9112], ["O", 0.1107, 0.2194, 0.6295], ["O", 0.3582, 0.9024, 0.6036], ["O", 0.4441, 0.0679, 0.2092], ["Si", 0.1445, 0.6453, 0.7528], ["O", 0.9013, 0.5212, 0.3707], ["Ge", 0.9628, 0.0461, 0.3452], ["O", 0.124, 0.2555, 0.0604], ["O", 0.2061, 0.4616, 0.121], ["Ge", 0.4835, 0.7182, 0.3296], ["O", 0.0287, 0.5802, 0.7599], ["O", 0.2378, 0.5674, 0.694], ["O", 0.6687, 0.5371, 0.4884], ["Si", 0.1814, 0.4477, 0.2517], ["Si", 0.1781, 0.8689, 0.3057], ["Ge", 0.1059, 0.2092, 0.2005], ["Ge", 0.2431, 0.3414, 0.045], ["O", 0.8035, 0.1356, 0.3416], ["O", 0.581, 0.6446, 0.8316], ["O", 0.077, 0.9914, 0.656], ["Si", 0.7003, 0.0805, 0.2652], ["O", 0.3345, 0.5691, 0.4873], ["Si", 0.7408, 0.2698, 0.3244], ["Si", 0.9854, 0.4637, 0.8171], ["O", 0.8201, 0.6312, 0.0152], ["O", 0.7335, 0.7966, 0.815], ["O", 0.1184, 0.9045, 0.0511], ["O", 0.4082, 0.1872, 0.6566], ["O", 0.6694, 0.6889, 0.6385], ["O", 0.7477, 0.0116, 0.1638], ["O", 0.2344, 0.0647, 0.4998], ["O", 0.8065, 0.0289, 0.7609], ["Si", 0.6675, 0.6748, 0.5076], ["Ge", 0.042, 0.8008, 0.1224], ["O", 0.2934, 0.3955, 0.9212], ["O", 0.9923, 0.727, 0.4283], ["O", 0.6048, 0.6151, 0.0481], ["O", 0.8686, 0.2333, 0.6585], ["O", 0.8772, 0.926, 0.379], ["Si", 0.4889, 0.9727, 0.3009], ["O", 0.8119, 0.9395, 0.9748], ["Ge", 0.0261, 0.584, 0.4049], ["O", 0.092, 0.5202, 0.5212], ["Si", 0.7195, 0.657, 0.0988], ["O", 0.9054, 0.8459, 0.5858], ["O", 0.227, 0.1658, 0.8268], ["Si", 0.4121, 0.8846, 0.7243], ["O", 0.1214, 0.7597, 0.6749], ["O", 0.9882, 0.1385, 0.8254], ["O", 0.9132, 0.8589, 0.1558], ["O", 0.5102, 0.3754, 0.5249], ["O", 0.0882, 0.9692, 0.3256], ["Si", 0.3335, 0.1254, 0.1503], ["O", 0.1114, 0.7679, 0.2462], ["O", 0.2762, 0.3644, 0.5741], ["Ge", 0.1046, 0.0965, 0.5539], ["O", 0.8674, 0.4422, 0.7568], ["Si", 0.641, 0.4058, 0.5236], ["O", 0.4362, 0.4141, 0.7377], ["O", 0.1165, 0.5578, 0.2985], ["O", 0.9959, 0.1231, 0.4613], ["O", 0.231, 0.1346, 0.2359], ["O", 0.9601, 0.8503, 0.8116], ["Si", 0.9435, 0.5746, 0.0395], ["Ge", 0.4295, 0.3656, 0.8752], ["Si", 0.3103, 0.9489, 0.4861], ["Ge", 0.8267, 0.9014, 0.8398], ["O", 0.4487, 0.2153, 0.8811], ["Ge", 0.4115, 0.3344, 0.6214], ["O", 0.2399, 0.8512, 0.4255], ["O", 0.3509, 0.7799, 0.7847], ["O", 0.1852, 0.6693, 0.8777], ["O", 0.6904, 0.3784, 0.647], ["O", 0.557, 0.7394, 0.4526], ["O", 0.7104, 0.7945, 0.116], ["O", 0.0295, 0.6779, 0.048], ["Ge", 0.3657, 0.1413, 0.789], ["O", 0.7484, 0.5869, 0.2151], ["O", 0.0748, 0.3591, 0.8055], ["Si", 0.795, 0.8999, 0.1014], ["O", 0.1134, 0.3326, 0.2799], ["O", 0.397, 0.9963, 0.7984]]}, "run_times": ["r²SCAN and HSE06 on the channel's crystal in our DFT code (4 atoms): 11 s on 16 vCPUs (Intel Xeon).", "melt, quench and vibrations of the glass with PET-MAD, 6 runs (114 atoms): 1,279 to 2,424 s each on 4 vCPUs (AMD EPYC, Intel Xeon).", "r²SCAN relaxation of the glass in our DFT code, 6 runs (114 atoms): 92 to 279 s each on 16 vCPUs (AMD EPYC, Intel Xeon).", "levels of the glass in our DFT code, once with HSE06 and twice with dielectric-dependent PBE0, 6 runs (114 atoms): 265 to 495 s each on 16 vCPUs (AMD EPYC, Intel Xeon).", "melt and quench of the insulator on the channel with PET-MAD, 10 runs (297 atoms): 797 to 2,267 s each on 16 vCPUs (AMD EPYC, Intel Xeon).", "r²SCAN relaxation of the stack in our DFT code, 10 runs (387 atoms): 276 to 1,215 s each on 16 vCPUs (AMD EPYC, Intel Xeon)."]}